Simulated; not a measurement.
{"formula": "CeS2I2", "space_group": "P-1", "property": "refractive index and optical absorption", "method": {"name": "r²SCAN+rVV10 by independent particles, moved to HSE06's gap, without excitons, local fields, phonons or spin–orbit coupling", "program": "dft", "known_error": "In our tests on 54 crystals with direct gaps over 1.2 eV, it missed the refractive index measured below the gap by 3% on average, while Abbe numbers were about a quarter too high, and absorption near the edge was often only half the measured."}, "notes": ["The onsets share the error of HSE06's gap. In our three tests on gaps that end in an empty f level, HSE06 without spin–orbit coupling lay 0 to 1.1 eV above the measured optical gap.", "Coordinates of k are in the reciprocal axes of the conventional cell.", "The remaining notes are on the crystal's structure and ground state.", "r²SCAN leaves the 4f electron of trivalent Ce at the Fermi level, which can make an insulator a metal. A partly filled 4f shell has several states in r²SCAN, and a calculation can end in one that is up to 0.1 eV per atom above the lowest."], "caution": "Some of these results are doubtful; see the notes after them.", "values": {"refractive_index_at_long_wavelengths": 2.45, "electronic_permittivity": 6.02, "refractive_index_at_589_nm": 2.95, "refractive_index_at_589_nm_by_polarisation": {"at 48° from c": 2.56, "at 8° from b": 3.17, "at 43° from a": 3.12}, "birefringence_at_long_wavelengths": 0.147, "birefringence_at_589_nm": 0.611, "abbe_number": null, "onset_of_direct_absorption_at_1_per_μm_eV": 1.82, "onset_above_band_gap_eV": 0.16, "onset_of_direct_absorption_at_10_per_μm_eV": 2.01, "direct_absorption_at_589_nm_per_μm": 16, "efficiency_of_an_ideal_solar_cell_0.5_μm_thick_by_direct_absorption_percent": 24.7}, "structure": {"cell": {"a": 7.541, "b": 7.575, "c": 8.029, "alpha": 65.99, "beta": 61.47, "gamma": 60.29}, "sites": [["Ce", "2i", 0.1448, 0.1421, 0.0018], ["S", "2i", 0.1424, 0.0468, 0.7033], ["S", "2i", 0.293, 0.7849, 0.8762], ["I", "2i", 0.0421, 0.4172, 0.2621], ["I", "2i", 0.4193, 0.7927, 0.2675]], "relaxed_in": "r²SCAN+rVV10", "starting_structure": "a calculated one from the Alexandria database"}, "ground_state": {"method": "r²SCAN+rVV10", "program": "dft", "energy_above_hull_meV_per_atom": 12, "magnetic_order": "none"}, "notes_on_the_results": {"notes": ["Every transition is moved up by 0.89 eV, which makes the least direct gap 1.68 eV, as in HSE06. That is also its band gap, to within 0.02 eV.", "The transition across r²SCAN+rVV10's least direct gap, at the zone-boundary point k = (0.5, 0, 0.5), is forbidden or nearly so: its Kane energy 2|p|²/m is under 0.01 eV. No transition at that point up to 3.0 eV higher has a mean Kane energy of 1 eV.", "Some polarisation reaches 1 per μm at 1.79 eV, and at 1.90 eV all of them do, a spread of 0.11 eV. The first polarisation lies at 41° from a and the last at 55° from c, 55° apart.", "Up to 9 eV, the mean ε₂, smoothed by 0.1 eV, has peaks of 5.4 at 2.7 eV and 6.9 at 6.7 eV.", "Light of 589 nm lies above the direct gap, so the index there is the real part of a complex one, which we haven't tested and which can change fast with the wavelength. The mean index doesn't rise from 656 nm to 486, where it is 3.13 and 2.73, so it has no Abbe number.", "Sunlight (AM1.5G) offers 23.6 mA/cm² above the band gap of 1.66 eV, of which a film 500 nm thick on a mirror, with no reflection at its front, absorbs 19.7. With only the radiative loss of a perfect absorber with that gap, a film's efficiency would be 24.7%. That is as uncertain as the absorption near the edge.", "The shift exceeds the gap that it corrects, so the strength of the absorption near the edge is uncertain. Local fields would lower the index and the absorption most for light polarised perpendicular to its layers. In our tests on four layered semiconductors, that index less the one within the layers was 0.2 to 0.6 too high, so a large birefringence may be half the real one, and a small one many times too small or of the wrong sign. If p, d or f levels of I form a band edge, spin–orbit coupling mixes them, which can brighten a weak or forbidden transition, though not one that parity forbids, and can shrink the spread between polarisations. r²SCAN+rVV10 misplaces the f levels of Ce, so the transitions from or to them are unreliable.", "Spin–orbit coupling, which is left out, narrows the least direct gap by 0.08 eV, and may move the onsets by as much.", "The remaining notes are on the crystal's structure and ground state.", "At its size, the gap in r²SCAN+rVV10 is typically 20 to 40% too narrow, by our tests, and can be under half the real one.", "Its Ce comes out tetravalent, with no moment, which is doubtful in a compound without N, O, F or Cl: in our tests Ce was trivalent in all 30 such compounds that had a gap and a measured structure, though most of their formulas ask for that. So the real crystal, if it exists, may have moments on Ce, and then a narrower gap or none, whatever the method's usual error."]}, "run_times": {"this_property": ["HSE06 single point with band energies (10 atoms, 60 k-points, bands at 7 k-points): 3.0 min on 32 vCPUs (Intel Xeon).", "r²SCAN+rVV10 single point with independent-particle optics (10 atoms, 120 k-points, 60-point k-mesh for the optics, 141 bands, k·p interpolation between the k-points): 27 s on 16 vCPUs (AMD EPYC).", "r²SCAN+rVV10 single point with independent-particle optics (10 atoms, 120 k-points, 1 k-point for the optics, 42 empty bands): 53 s on 16 vCPUs (Intel Xeon).", "Together these used 1.9 vCPU-hours."]}}